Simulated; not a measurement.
{"formula": "NiO", "space_group": "Fm-3m", "property": "the optical frequencies, with the atoms that move in each", "method": {"name": "lattice dynamics at Γ, starting from the crystal as relaxed in LDA", "program": "our DFT code", "run_in": "LDA", "as_run": ["Our DFT code calculated the vibrations at Γ by perturbation theory in LDA, for the relaxed crystal, in its magnetic order and averaged over that order's domains."], "in_general": "The harmonic frequencies at the zone centre of the primitive cell are calculated in the ground state's own method and magnetic order, for a metal or an insulator. They leave out the longitudinal shift, anharmonicity and the rest of the zone, so they can't show that a crystal is stable. Against 15 or more crystals' measurements, r²SCAN's and HSE06's highest frequency was typically 2 or 3% off, more if soft. Our DFT code gives the force constants, or VASP the forces on displaced atoms, from which our own scripts take them. The scripts impose the crystal's symmetry and the acoustic sum rule, and find the modes."}, "notes": ["Our DFT code calculated the vibrations at Γ by perturbation theory in LDA, for the relaxed crystal, in its magnetic order and averaged over that order's domains."], "values": {"lowest_optical_vibration_at_Γ_in_cm⁻¹": 371, "highest_vibration_at_Γ_without_the_longitudinal_shift_in_cm⁻¹": 371}, "structure": {"cell": {"a": 4.061}, "sites": [["Ni", "4a", 0, 0, 0], ["O", "4b", 0.5, 0.5, 0.5]], "relaxed_in": "LDA", "starting_structure": "a measured one from the Crystallography Open Database"}, "notes_on_the_results": {"notes": ["Optical vibrations at Γ in cm⁻¹: 371 (×3). Its kinetic energy is 79% O and 21% Ni. In a polar crystal these are the transverse frequencies.", "Each element's frequency in cm⁻¹, if one of its atoms moved in every primitive cell, all in step, with the other atoms held, as a root mean square over sites and directions: Ni 172 and O 329. That leaves out the forces between an atom and its own copies, the nearest 2.9 Å away, so an atom that moved alone could be far faster. The root mean square of all the frequencies at Γ, with the three acoustic ones as zero, is 262 cm⁻¹."]}, "run_times": {"this_calculation": ["Our DFT code, LDA DFPT Γ-point phonons with their ground state (4 atoms, 1,323 k-points, spin-polarised): 83 s on 16 vCPUs (Intel Xeon)."]}}